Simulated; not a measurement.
{"step": "CH3N(CH)CHCHNCH3* → CH3NCHCH* + CH3NCH*", "face": "CoSi(100)", "about": "Part of a network of reactions for the thermal atomic layer deposition of CoSi on itself. The slab was cut from the crystal at rev-vdW-DF2's lattice (a = 4.419 Å), and is 7.5 Å thick, with its lowest 50% of atoms held and Co and Si outermost. In rev-vdW-DF2 it had the lowest surface energy, by only 1 to 3%, of 29 endings of 6 low-index faces that aren't polar, each in its smallest cell, at chemical potentials midway between those of the film's equilibria with its two neighbouring solids. In rev-vdW-DF2's tests of this slab with Cl, CO and an adatom, a finer k-mesh than the energies' moved an energy of adsorption by up to 0.008 eV (0.5%), a wider cell (where the site was the same) by 0.005 eV (0.3%), and more held layers by 0.01 eV (0.7%), where the percentages are of those energies' mean size. The clean slab has no moment in rev-vdW-DF2, but r²SCAN+rVV10 has a magnetic state that is 20 meV an atom lower, which isn't used.", "method": "Plane-wave PAW DFT in our DFT code. rev-vdW-DF2 made the structures and vibrations, from starts that learned potentials proposed, and r²SCAN+rVV10, optB88-vdW and RPBE are single points on those structures. optB88-vdW is close kin to rev-vdW-DF2, so their agreement shows little, and RPBE has no dispersion, so it binds large fragments too weakly. A star marks what is adsorbed. Each fragment is alone in its cell on a clean face, where a film that grows is crowded and rough. Energies are electronic, with no zero-point energy unless they say so. The slab is Co48Si48, with its lowest 48 atoms held, in a cell of 1.17 nm² by 25 Å, with a dipole correction. Its k-mesh is 2×2 shifted for structures and 3×3 for energies, which are extrapolated from a Gaussian smearing of 0.2 eV. Each energy had a search for lower electronic states. rev-vdW-DF2's also tested for a magnet, and the other methods have spin only where it found one. Wavenumbers are with the slab held still, so by the reduced mass the stretch of a bond to one of its atoms is too low, by up to about half where that atom is much the lighter. Reactants and products are each at their lowest found, and apart, from runs that aren't among those timed here. Atoms count as bonded within 1.22 times the sum of their covalent radii plus 0.1 Å, and hollows of different stacking aren't told apart.", "search": "The learned potential PET-MAD began 18 scans and 40 guesses with the bonds half made, and refined the lowest, which it also tried at 24 other places. Another learned potential climbed from 32 copies of the lowest tops. DFT tried 1 of the lowest paths, and a lower one may exist. Moves between sites and conformers are taken to be faster than the step. One calculator jumped between all these structures, which is the likely cause of any warning on its trajectory's energy.", "known_errors": ["Against 15 barriers of small molecules on Ru, Rh, Ir and NiAl, derived from measurements (three are those of functionals that match molecular beams, one of them RPBE), the mean absolute error was 0.41 eV (46% of the mean size) in rev-vdW-DF2, 0.50 (55%) in r²SCAN+rVV10, 0.35 (39%) in optB88-vdW and 0.16 (18%) in RPBE. On average rev-vdW-DF2 put the 7 from the gas 0.56 eV (77%) too low, the 5 splittings on the surface 0.29 eV (31%) too low and the 3 recombinations 0.28 eV (22%) too high. In rev-vdW-DF2, 29 differences between them of over 0.2 eV (0.87 on average) were 58% off, and 86% had the right sign. So rev-vdW-DF2 missed our pass mark (0.2 eV and 25%, with differences under 50% off and 85% right in sign). RPBE met it. Trends between faces are barely tested. No measured case had a halogen, a precursor or a large ligand, or was on Mo or a silicide.", "A random 162 steps were searched again on PET-MAD alone, about three times as hard and from another seed. In rev-vdW-DF2 its top was over 0.1 eV lower (about 14% of a typical barrier) in 24, and that much higher in 11. Only 10 of the lower ones were converged saddles that lead to the products, and those were at most 0.5 eV lower.", "As a test of the program alone, VASP made r²SCAN+rVV10 single points on the same structures for 1099 steps of smaller fragments without spin. Its barriers differed from our DFT code's by a mean 0.004 eV (0.6% of their mean size), and by at most 0.03."], "outcome": "The top is a saddle that was converged on DFT's forces, with a negative curvature along its mode. DFT relaxations from its two sides gave the structures before and after it. Those could stop at 0.05 eV/Å, so either may be a shelf and no true minimum.", "top_above_the_reactants_eV": {"rev-vdW-DF2": 1.1, "r²SCAN+rVV10": 1.13, "optB88-vdW": 1.18, "RPBE": 1.45, "range": "0.35 eV, 29% of their mean size (0.08 eV without RPBE)"}, "reaction_energy_eV": {"rev-vdW-DF2": -0.27, "r²SCAN+rVV10": -0.3, "optB88-vdW": -0.3, "RPBE": -0.32, "range": "0.05 eV, 17% of their mean size (0.03 eV without RPBE)", "signs": "agree"}, "rates": {"about": "By transition-state theory, at kT/h over the highest in free energy of the top and the two sides, with no tunnelling, diffusion or count of equivalent paths. Where two fragments meet, a constant is per site, and is to be multiplied by both coverages. The adsorbate's atoms vibrate harmonically on a rigid slab, with imaginary modes and those under 50 cm⁻¹ raised to that, which understates the entropy of what is loosely bound.", "°C": [200, 300, 400], "forward": {"rev-vdW-DF2_zero_point_change_to_the_top_eV": -0.09, "rev-vdW-DF2_prefactor_over_the_top_at_300_°C_per_s": "3.0e+12", "log10_rate_constant_per_s": {"rev-vdW-DF2": [1.6, 3.6, 5.0], "r²SCAN+rVV10": [1.4, 3.4, 4.8], "optB88-vdW": [0.8, 2.9, 4.4], "RPBE": [-2.1, 0.5, 2.3], "range": [3.7, 3.1, 2.7], "range_without_RPBE": [0.8, 0.7, 0.6]}}, "backward": {"rev-vdW-DF2_zero_point_change_to_the_top_eV": -0.01, "rev-vdW-DF2_prefactor_over_the_top_at_300_°C_per_s": "1.6e+12", "log10_rate_constant_per_s": {"rev-vdW-DF2": [-2.3, 0.2, 2.0], "r²SCAN+rVV10": [-2.9, -0.2, 1.6], "optB88-vdW": [-3.4, -0.7, 1.2], "RPBE": [-6.5, -3.3, -1.0], "range": [4.2, 3.5, 3.0], "range_without_RPBE": [1.1, 0.9, 0.8]}}}, "in_rev-vdW-DF2": {"apart": {"CH3N(CH)CHCHNCH3*": "C to 1 Co; C to 1 Si; N to 1 Co", "CH3NCHCH*": "C to 1 Co and 1 Si; N to 1 Co", "CH3NCH*": "C to 1 Co; N to 1 Si"}, "along_the_path": {"before": {"eV_against_the_top_on_the_structures_mesh": -0.64, "parting_N3–C8_Å": 1.5, "bonded": "C to 1 Co and 1 Si; N to 1 Co (×2); C to 1 Co"}, "top": {"eV_against_the_top_on_the_structures_mesh": 0.0, "parting_N3–C8_Å": 2.1, "bonded": "C to 1 Co and 1 Si (×2); N to 1 Co (×2)"}, "after": {"eV_against_the_top_on_the_structures_mesh": -0.81, "parting_N3–C8_Å": 2.95, "bonded": "C to 1 Co and 1 Si (×2); N to 1 Co (×2)"}}, "at_the_top": {"bonds_to_the_slab_Å": {"C1–Si(s)": [1.88], "C1–Co(s)": [2.04], "N3–Co(s)": [1.96], "C8–Co(s)": [1.97], "C8–Si(s)": [2.33], "N12–Co(s)": [1.91]}, "own_bonds_Å": {"C1–N3": 1.35, "N3–C4": 1.45, "C8–C10": 1.44, "C10–N12": 1.32, "N12–C13": 1.46}, "bader_charge_e": -1.24, "bader_charges_e": {"C1": -0.31, "N3": -1.0, "C4": 0.34, "C8": -0.26, "C10": 0.55, "N12": -1.08, "C13": 0.32}, "work_function_eV": {"clean": 4.79, "with_it": 3.73}, "d_band_centre_of_the_bonded_atoms_when_clean_eV": -1.15, "largest_move_of_a_slab_atom_Å": 0.2, "wavenumbers_cm-1": "362i 73 122 137 163 167 180 255 258 300 349 355 378 399 448 512 648 664 798 834 919 966 989 1062 1080 1084 1087 1115 1196 1202 1306 1325 1374 1385 1417 1423 1431 1441 1485 2887 2902 2918 2947 2961 2979 2989 3002 3006", "structure_Å": "C1 0.00 0.00 1.48; H2 -0.85 -0.41 2.05; N3 0.52 1.20 1.83; C4 0.14 1.88 3.06; H5 0.45 2.94 2.99; H6 0.63 1.42 3.93; H7 -0.95 1.84 3.20; C8 2.54 1.14 1.25; H9 2.54 2.15 1.71; C10 3.04 0.15 2.17; H11 3.20 0.43 3.22; N12 3.23 -1.11 1.84; C13 3.70 -2.00 2.89; H14 3.04 -2.88 2.95; H15 3.74 -1.50 3.87; H16 4.71 -2.36 2.63; Si(s) 0.84 -0.88 0.04; Co(s) -0.23 1.44 0.04; Co(s) 2.35 0.79 -0.67; Si(s) 4.04 2.39 -0.01; Co(s) 3.05 -1.76 0.05"}}, "run_times": ["a search for a fragment's poses with the learned potential PET-MAD (112 atoms): 1,031 s on 16 vCPUs (AMD EPYC).", "a search for a step's saddles with the learned potential PET-MAD (112 atoms): 1,817 s on 16 vCPUs (AMD EPYC).", "rev-vdW-DF2 search for a saddle and its ends in our DFT code, with the learned potential PET-MAD choosing the steps (112 atoms): 570 s on 16 vCPUs (AMD EPYC).", "rev-vdW-DF2 relaxation of a slab in our DFT code (96 atoms): 26 s on 16 vCPUs (AMD EPYC).", "rev-vdW-DF2 single point on a slab in our DFT code, with a search for lower electronic states, 3 runs (96 to 112 atoms): 18 to 926 s each on 16 vCPUs (AMD EPYC).", "r²SCAN+rVV10 single point on a slab in our DFT code, with a search for lower electronic states, 2 runs (96 to 112 atoms): 173 to 336 s each on 16 vCPUs (AMD EPYC).", "optB88-vdW single point on a slab in our DFT code, with a search for lower electronic states, 2 runs (96 to 112 atoms): 42 to 81 s each on 16 vCPUs (AMD EPYC).", "RPBE single point on a slab in our DFT code, with a search for lower electronic states, 2 runs (96 to 112 atoms): 36 to 62 s each on 16 vCPUs (AMD EPYC).", "searches for saddles and their ends with a learned potential, and not DFT (112 atoms): 21 s on one shared H100.", "rev-vdW-DF2 force constants of an adsorbate by finite differences in our DFT code, 3 runs (112 atoms): 697 to 1,037 s each on 16 vCPUs (AMD EPYC)."]}